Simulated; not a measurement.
{"formula": "MoRh5", "space_group": "Cmmm", "property": "orbital make-up of the electronic states", "method": {"name": "r²SCAN, with Löwdin's projections of the states", "program": "our DFT code", "known_error": "In our tests on 61 crystals, our DFT code and VASP agreed within 0.05 eV on a centre and 1 point on a share nine times in ten, but another choice of orbitals often changes a share by 10 to 60% of itself, and typically moves a centre by 0.1 eV, or by 0.3 for an early metal's d and 0.7 for a metal's p."}, "notes": ["Our DFT code projects the states on free atoms' orbitals, made orthogonal by Löwdin's method, and our own script averages over energy, so counts and shares are approximate.", "A shell's centre is the mean energy of the middle 80% of its filled states, over all its element's atoms, and its marks are the means around their 10% and 90% points. Its count includes its share of the bonds, so a formally empty shell has one too.", "Energies are from the Fermi level, and states are counted down to −12 eV, or −17 for Mo 4d. A shell may have gaps between its marks, so its centre is a mean and needn't be a level. Weight in a distant band can pull a mark far out, and the centre too.", "Densities of states are of both spins, and are converged to about 5%, except beside narrow peaks and in dips. Those at the Fermi level are averaged over about 0.1 eV, so beside a steep edge they take in its tail.", "The rest of the states lies in shells that aren't named, such as most elements' outer s, or in no orbital, as between the atoms. Most metals' empty p shells aren't projected on, so their neighbours' counts and shares take in part of that weight."], "values": {"filled_shells": {"Mo 4d": {"electrons_per_atom": 5.0, "centre_eV": -3.47, "lower_mark_eV": -5.7, "upper_mark_eV": -1.0}, "Rh 4d": {"electrons_per_atom": 8.2, "centre_eV": -3.12, "lower_mark_eV": -5.5, "upper_mark_eV": -0.8}}, "states_at_the_fermi_level_per_eV_per_atom": 0.76, "mean_states_per_eV_per_atom_in_ranges_from_the_fermi_level": {"−1.5 to 0 eV": 1.12, "−0.3 to 0 eV": 0.76, "0 to 0.3 eV": 0.76, "0 to 1.5 eV": 1.02}, "shares_at_the_fermi_level_percent": {"Rh 4d": 80, "Mo 4d": 12, "the rest": 8}, "states_at_the_fermi_level_per_eV_per_atom_of_its_element": {"Mo 4d": 0.55, "Rh 4d": 0.73}}, "structure": {"cell": {"a": 3.824, "b": 11.385, "c": 3.848}, "sites": [["Mo", "2a", 0, 0, 0], ["Rh", "2c", 0.5, 0, 0.5], ["Rh", "4i", 0, 0.3397, 0], ["Rh", "4j", 0, 0.1654, 0.5]], "relaxed_in": "r²SCAN", "starting_structure": "a calculated one from the Alexandria database"}, "ground_state": {"method": "r²SCAN", "program": "our DFT code", "energy_above_hull_meV_per_atom": 8, "magnetic_order": "none"}, "notes_on_the_results": {"notes": ["Within 1.5 eV of the Fermi level the density of states, per eV and atom and averaged over about 0.1 eV, is highest (1.43) at −1.30 eV. Within 1.5 eV of the Fermi level it is lowest (0.74) at +0.15 eV."]}, "run_times": {"this_property": ["Our DFT code, r²SCAN single point with density of states (6 atoms, 900 k-points, 5,508-point k-mesh for the density of states): 25 s on 16 vCPUs (AMD EPYC)."]}}